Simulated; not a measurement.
{"formula": "BaPd3Pt2", "space_group": "P6/mmm", "property": "electric field gradients and quadrupole couplings", "method": {"name": "r²SCAN", "program": "our DFT code", "known_error": "These runs use's own PAW data, which differ from the ground state's."}, "notes": ["The gradients are for atoms at rest. Vzz is the tensor's principal value of largest size. A coupling is the size of eQVzz/h, for the isotope's tabulated quadrupole moment Q (Stone, IAEA, INDC(NDS)-0833, 2021).", "Spin–orbit coupling is left out, which can move the gradients at and beside Pt. In our tests it moved some heavy elements' by next to nothing, and Bi's in Bi₂Se₃ by over half.", "We haven't compared a gradient at Pt with measurement, so the known error doesn't cover it."], "caution": "Some of these results are doubtful; see the notes after them.", "structure": {"cell": {"a": 5.632, "c": 4.263}, "sites": [["Ba", "1a", 0, 0, 0], ["Pd", "3g", 0.5, 0, 0.5], ["Pt", "2c", "1/3", "2/3", 0]], "relaxed_in": "r²SCAN", "starting_structure": "a calculated one from the Open Quantum Materials Database"}, "values": {"sites": {"Ba": {"Vzz_1e21_V_per_m2": 12.5, "asymmetry": 0.0, "isotope": "137Ba", "quadrupole_coupling_size_MHz": 71.1, "highest_NQR_line_MHz": 35.5}, "Pd": {"Vzz_1e21_V_per_m2": -2.98, "asymmetry": 0.31, "isotope": "105Pd", "quadrupole_coupling_size_MHz": 47.6, "highest_NQR_line_MHz": 14.0}, "Pt": {"Vzz_1e21_V_per_m2": -8.69, "asymmetry": 0.0, "Vzz_axis": "along c"}}}, "ground_state": {"method": "r²SCAN", "program": "our DFT code", "energy_above_hull_meV_per_atom": 78, "magnetic_order": "none"}, "notes_on_the_results": {"notes": ["By Löwdin's projections in our DFT code, Pt's d orbitals hold 9.04 electrons, and dxy + dx²−y² − (dxz + dyz)/2 − dz² is +0.24, with z along the axis of Vzz. These counts move charge from anions to cations, so they compare only between sites with like neighbours, and to about 0.03 electron. A positive imbalance makes Vzz more positive, but uneven p orbitals, which aren't counted, often outweigh it.", "The gradient at Pd and Pt is what is left of large parts that cancel. In our repeats of gradients over 0.3 × 10²¹ V/m² that passed our other checks, our DFT code's and VASP's sizes differed by over a quarter at 3 of 36 sites of Pd.", "At Ba and Pd, a coarser mesh of k-points may change the gradient by up to a quarter, or by 0.04 × 10²¹ V/m² where it is small."]}, "run_times": {"this_property": ["Our DFT code, r²SCAN single point with electric field gradients (6 atoms, 4,275 k-points): 1.9 min on 4 vCPUs (Intel Xeon).", "Our DFT code, r²SCAN single point with electric field gradients on a coarser k-mesh as a check (6 atoms, 2,160 k-points): 21 s on 4 vCPUs (Intel Xeon).", "Our DFT code, r²SCAN single point (6 atoms, 972 k-points): 16 s on 4 vCPUs (AMD EPYC).", "Together these used 10 vCPU-minutes."]}}